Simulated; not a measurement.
{"formula": "Li2O", "space_group": "Fm-3m", "property": "relaxed structure and ground state", "method": {"name": "BLYP", "program": "dft", "in_general": "The crystal is relaxed with density functional theory in a plane-wave PAW code, using BLYP, a GGA functional, with spin. DFT starts from a learned potential's guess (PET-MAD or PET-OMat) where that lies near the starting structure, and from the starting structure too where the guess goes far. A few collinear magnetic orders are tried wherever a moment survives, and the relaxation keeps the starting symmetry unless such an order lowers it. All this is at 0 K, for perfectly ordered crystals, without zero-point energy, spin–orbit coupling, a Hubbard U or long-range dispersion forces."}, "structure": {"cell": {"a": 4.639}, "sites": [["Li", "8c", 0.25, 0.25, 0.25], ["O", "4a", 0, 0, 0]], "relaxed_in": "BLYP", "starting_structure": "a measured one from the Crystallography Open Database", "before_relaxation": {"space_group": "Fm-3m", "cell": {"a": 4.614}, "sites": [["Li", "8c", 0.25, 0.25, 0.25], ["O", "4a", 0, 0, 0]]}}, "values": {"volume_Å3_per_atom": 8.32, "density_g_per_cm3": 1.99, "formation_energy_eV_per_atom": -2.038, "band_gap_eV": 5.29, "least_direct_gap_eV": 5.51, "magnetic_order": "none"}, "measured": ["Measured at an unlisted temperature: a = 4.614 Å (David et al., Journal of the American Chemical Society, 2007; COD 4121514). The relaxed volume is 1.6% larger."], "notes_on_the_results": {"notes": ["Relaxed Li₂O: space group Fm-3m, 3 atoms in the primitive cell, 8.32 Å³ per atom, 1.99 g/cm³", "Neighbours: Li has 4 O at 2.01 Å [LiO₄ tetrahedron]. O has 8 Li at 2.01 Å [OLi₈ cube]. The shortest Li–Li distance is 2.32 Å.", "Formation energy: −2.038 eV per atom, from bcc Li (space group Im-3m) and O₂ molecules.", "Magnetism: no moments survive from a start with parallel spins.", "Band gap (BLYP): 5.29 eV, indirect, from Γ to X. The least direct gap is 5.51 eV, at Γ."]}, "run_times": {"this_calculation": ["BLYP single point, 2 runs (3 atoms): 2 s (7×7×7 k-mesh, spin-polarised) and 2 s (11×11×11 k-mesh) on 4 vCPUs (Intel Xeon).", "BLYP relaxation (3 atoms, 7×7×7 k-mesh, 5 steps): 4 s on 4 vCPUs (Intel Xeon).", "BLYP single point with band energies, 2 runs (3 atoms, 7×7×7 k-mesh): 1 s (bands at 6 k-points) and 2 s (bands at 84 k-points) on 4 vCPUs (Intel Xeon).", "Together these used 44 vCPU-seconds."]}}